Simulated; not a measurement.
{"formula": "CuAlP2Se6", "space_group": "R3", "property": "effective masses", "method": {"name": "r²SCAN+rVV10 without spin–orbit coupling or phonons, as the bare bands' conductivity masses, averaged over each edge's carriers at 300 K", "program": "The DFT code and BoltzTraP2 26.3.1", "known_error": "In our tests against HSE06 with spin–orbit coupling, r²SCAN's mean masses were 8% off for the electrons of 12 semiconductors and 13% off for the holes of nine, which were mostly too light."}, "notes": ["A carrier's mass is the harmonic mean over directions.", "The distance to the next band is the least at one k-point, among the states within 0.1 eV of the edge.", "Coordinates of k are in the reciprocal axes of the conventional cell.", "The remaining notes are on the crystal's structure and ground state.", "r²SCAN+rVV10 puts Cu's and Ag's filled d levels too high, so such a compound's gap is typically 0.6 to 1.1 eV too narrow, and can close."], "caution": "The crystal's structure or ground state is in some doubt; see the notes after the results.", "structure": {"cell": {"a": 6.299, "c": 20.07}, "sites": [["Cu", "3a", 0, 0, 0], ["Al", "3a", 0, 0, 0.4033], ["P", "3a", 0, 0, 0.6747], ["P", "3a", 0, 0, 0.7848], ["Se", "9b", 0.0105, 0.3477, 0.1454], ["Se", "9b", 0.0252, 0.6497, 0.9774]], "relaxed_in": "r²SCAN+rVV10", "starting_structure": "a calculated one from the Materials Project"}, "values": {"electron_mass_mₑ": 0.21, "electron_masses_by_direction_mₑ": {"in the ab plane": 0.15, "along c": 1.7}, "electron_density_of_states_mass_mₑ": 0.34, "effective_density_of_conduction_states_at_300_K_per_cm3": 4.9e+18, "conduction_bottom_at": "Γ", "distance_to_the_next_conduction_band_eV": 0.83, "hole_mass_mₑ": 1.1, "hole_masses_by_direction_mₑ": {"in the ab plane": 0.76, "along c": 25}, "hole_density_of_states_mass_mₑ": 6.0, "effective_density_of_valence_states_at_300_K_per_cm3": 3.7e+20, "valence_top_at": "near k = (0.31, 0.34, 0.7)", "distance_to_the_next_valence_band_eV": 0.0}, "ground_state": {"method": "r²SCAN+rVV10", "program": "dft", "energy_above_hull_meV_per_atom": 0, "magnetic_order": "none"}, "notes_on_the_results": {"notes": ["The remaining notes are on the crystal's structure and ground state.", "The crystal's relaxation moved far from the starting structure."]}, "run_times": {"this_property": ["r²SCAN+rVV10 single point with band energies, 2 runs (10 atoms, 50 k-points): 11 s (bands at 1 k-point) and 12 s (bands at 43 k-points) on 4 vCPUs (AMD EPYC).", "r²SCAN+rVV10 single point with band energies, 5 runs (10 atoms, 50 k-points): from 14 s (bands at 320 k-points) to 27 s (bands at 275 k-points) on 16 vCPUs (AMD EPYC), summing to 1.7 min.", "BoltzTraP2, band interpolation and Boltzmann transport (10 atoms, 5 bands, 809 irreducible k-points): 31 s on 4 vCPUs (AMD EPYC).", "Together these used 31 vCPU-minutes."]}}